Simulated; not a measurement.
{"formula": "ScCo4Al8", "space_group": "I4/mmm", "property": "magnetic ground state among collinear orders", "method": {"name": "r²SCAN", "program": "dft", "known_error": "On metals of V to Ni other than oxides and halides in our tests, it told rightly whether a magnet has a net moment or is an antiferromagnet in 82 of 96, made strong magnets' net moments 14% too large on average, and gave moments to 13 of 22 that have no magnetic order. Its competing phases and elements may have used any of our builds. Put on one zero, their energies agreed within 0.13 meV per atom in nine of ten, but about one magnetic run in fifty ended in another state."}, "notes": ["The moments are spins alone, and a site's is that within a sphere whose radius is about 0.4 of its atom's shortest bond.", "r²SCAN puts the magnetic metals Cr, Fe and Co too low in energy beside many of their compounds, so one that has been made can seem unstable, most of all where that element is among its competing phases.", "Plain r²SCAN's moments in the antiferromagnetic metals that we tested were about right where the measured ones are large, but 1 to 2 μB too high where those are about 2 μB or less. Plain r²SCAN also gives moments, small or large, to many metals that have no magnetic order."], "caution": "Some of these results are doubtful; see the notes after them.", "structure": {"cell": {"a": 8.46, "c": 4.961}, "sites": [["Sc", "2a", 0, 0, 0], ["Co", "8f", 0.25, 0.25, 0.25], ["Al", "8i", 0.3386, 0, 0], ["Al", "8j", 0.28, 0.5, 0]], "relaxed_in": "r²SCAN", "starting_structure": "a calculated one from the Alexandria database"}, "values": {"magnetic_order": "antiferromagnetic", "kind_of_order_is_decided_in_this_method": false, "net_moment_μB_per_formula_unit": 0.0, "site_moments_μB": {"Co": [0.71, -0.71]}, "list_of_orders": [{"order": "parallel spins (0.3 μB on Co)", "energy_meV_per_magnetic_atom": 0}, {"order": "spins opposed in all of the Co–Co pairs at 2.51 Å and half at 4.20 Å (0.3 μB on Co)", "energy_meV_per_magnetic_atom": 1.3}, {"order": "no moments", "energy_meV_per_magnetic_atom": 2.4}, {"order": "the ground state's order (spins opposed in none of the Co–Co pairs at 2.51 Å and half at 4.20 Å)", "energy_meV_per_magnetic_atom": 7.2}]}, "ground_state": {"method": "r²SCAN", "program": "dft", "energy_above_hull_meV_per_atom": 57}, "notes_on_the_results": {"notes": ["By their coarse meshes of k-points, the list's energies can be several meV off.", "The magnetic order is undecided, since the lowest states are too close to rank with confidence. One of them has a net moment of 1.3 μB per formula unit, and the values are for another. Spins are parallel out to 2.48 Å, and opposed in half of the Co–Co pairs at 4.23 Å and in half at 4.90 Å. The spins form alternating (100) layers, 4.2 Å apart. DFT often gives a metal weak moments that the real one lacks, so this one's may not be real.", "This is the lowest state found from nine collinear starts. The list's distances and energies, per Co, are from rougher runs with fewer k-points, on the structure relaxed from parallel spins. With the two compared states relaxed and with the full k-points, this state lies 2.3 meV per Co below parallel spins. The list leaves out further states, from +8.9 up."]}}